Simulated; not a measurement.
{"material": "LaPdSn", "space_group": "P-62m (189)", "method": "Plane-wave PAW DFT in our DFT code, on a perfect, fully ordered crystal, which may really be disordered, or stable only at another pressure or temperature. The main method, r²SCAN, relaxed it at 0 K within its space group, and searched its primitive cell for a lower electronic or magnetic state. Its Fermi surface is in r²SCAN, PBEsol, LAK (the meta-GGA of Lebeda, Aschebrock and Kümmel), HSE06 and r²SCAN with spin–orbit coupling, all from that structure and any moments, with no further search. Spin–orbit coupling is left out unless it's named. The interpolated bands were cut into sheets at a row of energies, for a thermal mean at 295 K, and Chambers's formula was summed over the electrons' semiclassical orbits on them, without magnetic breakdown. Except in any section on phonons, the scattering isn't calculated. Every state is assumed to have either the same mean free path λ or the same relaxation time, whose size then cancels from the weak-field Hall coefficient.", "definitions": "The Hall tensor R is that of E = (R B) × J, and is negative for electrons. Its mean is a third of its trace. The Hall density is 1/|eR|, from that mean, and counts the carriers only for a single round pocket. ρλ is the resistivity times an equal path, and its mean is that of the mean conductivity. The Hall mobility is the size of the mean R over the mean resistivity, so in an anisotropic metal it mixes directions. It's left out where the anisotropy is extreme, or puts it above the mobility for every choice of axes. The ballistic conductance is per area of the named plane. x lies along a, y in the plane of a and b, and z at right angles to both.", "tests": "Our tests, as shares of a Hall tensor's largest component (or of 0.5e-10 m³/C, if that is more), for assumed scattering: in the main method, finer meshes and sheets moved about 4,000 metals' tensors at 0 K by a median 0.3%, about one in 100 by over 10%, and the worst by 56%. Our own sum over the triangles stands in for the orbits where the usual sheets failed, where ρλ differs over tenfold between directions, or where the tensors at 0 and 295 K lie very far apart. In PBEsol, VASP with BoltzTraP2 repeated 131 cells of up to 8 atoms within a median 2.5% for equal paths and 5% for equal times, though a tenth were over about 20% off, and the worst 73%. The finer settings moved the mean transverse magnetoresistance at 100 T nm by a median 0.3% of itself and up to 20%, where it's over 0.001%. HSE06's k-mesh is twice as coarse as the others', and neither it nor the phonons' meshes were tested.", "lab_check": "Our Hall coefficients missed their lab check, which was fixed beforehand for equal paths. In 15 nonmagnetic compounds at room temperature, two of them silicides and none an aluminide, the main method's differed from the measured ones by a median 59%, with one sign wrong, and 5 of 14 elements' signs were wrong too. For equal times the compounds' differed by 57%, with no sign wrong. With the phonons' own scattering they differed by 39%, with no sign wrong, in the 14 that gave a value. Most of the measurements are of films or were read off figures, and three doubtful ones were left out. Other studies of three of our worst misses, which we looked for only afterwards, differ from those used by up to tenfold and lie nearer to ours, so these figures may overstate our errors up to twofold.", "series": ["Crystals in P-62m with 3 La, 3 Sn and 1+2 X in the primitive cell: Hall coefficients", "Crystals in P-62m with 3 La, 1+2 Pd and 3 X in the primitive cell: Hall coefficients"], "doubts": ["Some of these results are doubtful; see the notes after them."], "with_the_phonons'_scattering": "Its phonons weren't calculated, so its stability is unchecked too.", "Hall_coefficient_at_295_K_for_assumed_scattering_1e-10_m3_C": {"r²SCAN": {"equal_mean_free_paths": {"field along a": 5.93, "field along c": -44.3, "mean": -10.8}, "equal_relaxation_times": {"field along a": 6.85, "field along c": -24.6, "mean": -3.63}}, "PBEsol": {"equal_mean_free_paths": {"field along a": 5.43, "field along c": -37.1, "mean": -8.75}, "equal_relaxation_times": {"field along a": 5.55, "field along c": -25.8, "mean": -4.89}}, "LAK": {"equal_mean_free_paths": {"field along a": 6.21, "field along c": -46.1, "mean": -11.2}, "equal_relaxation_times": {"field along a": 7.55, "field along c": -26.2, "mean": -3.71}}, "HSE06": {"equal_mean_free_paths": {"field along a": 5.24, "field along c": -36.8, "mean": -8.77}, "equal_relaxation_times": {"field along a": 5.93, "field along c": -18.8, "mean": -2.32}}, "r²SCAN with spin–orbit coupling": {"equal_mean_free_paths": {"field along a": 5.82, "field along c": -43.3, "mean": -10.6}, "equal_relaxation_times": {"field along a": 6.93, "field along c": -23.8, "mean": -3.32}}}, "its_mean_for_equal_paths": {"sign": "All 5 methods with a value have it negative, though they share that assumption.", "range_across_methods_1e-10_m3_C": 2.45, "as_percent_of_their_mean_size": 24.0}, "from_that_mean": {"r²SCAN": {"sign": "as of electrons", "Hall_density_1e22_per_cm3": 0.578, "Hall_density_per_atom": 0.139, "Hall_mobility_for_each_nm_of_path_cm2_V_s": 2.35}, "PBEsol": {"sign": "as of electrons", "Hall_density_1e22_per_cm3": 0.714, "Hall_density_per_atom": 0.172, "Hall_mobility_for_each_nm_of_path_cm2_V_s": 2.0}, "LAK": {"sign": "as of electrons", "Hall_density_1e22_per_cm3": 0.557, "Hall_density_per_atom": 0.134, "Hall_mobility_for_each_nm_of_path_cm2_V_s": 2.38}, "HSE06": {"sign": "as of electrons", "Hall_density_1e22_per_cm3": 0.712, "Hall_density_per_atom": 0.171, "Hall_mobility_for_each_nm_of_path_cm2_V_s": 1.96}, "r²SCAN with spin–orbit coupling": {"sign": "as of electrons", "Hall_density_1e22_per_cm3": 0.591, "Hall_density_per_atom": 0.142, "Hall_mobility_for_each_nm_of_path_cm2_V_s": 2.31}}, "by_band_in_r²SCAN_for_equal_paths": {"about": "The bands near the Fermi level, upwards in energy, but for those with next to no part. Two that a screw axis sticks together on a face of the zone count as one.", "bands": [{"percent_of_the_conductivity": 6.4, "part_of_the_mean_Hall_coefficient_1e-10_m3_C": 6.88}, {"percent_of_the_conductivity": 22.2, "part_of_the_mean_Hall_coefficient_1e-10_m3_C": 8.1}, {"percent_of_the_conductivity": 46.9, "part_of_the_mean_Hall_coefficient_1e-10_m3_C": 0.401}, {"percent_of_the_conductivity": 24.4, "part_of_the_mean_Hall_coefficient_1e-10_m3_C": -26.2}]}, "magnetoresistance": {"about": "The rise of the resistivity in a field, in % and to no finer than 0.001, for equal paths. It depends only on the field times the path. A mean is over fields and currents along x, y and z. These values have no lab check.", "transverse_mean": {"r²SCAN": {"100 T nm": 1.0, "1000 T nm": 57.0}, "PBEsol": {"100 T nm": 0.92, "1000 T nm": 53.0}, "LAK": {"100 T nm": 1.1, "1000 T nm": 59.0}, "HSE06": {"100 T nm": 0.96, "1000 T nm": 54.0}, "r²SCAN with spin–orbit coupling": {"100 T nm": 0.96, "1000 T nm": 56.0}}, "longitudinal_mean": {"r²SCAN": {"100 T nm": 0.1, "1000 T nm": 1.9}, "PBEsol": {"100 T nm": 0.096, "1000 T nm": 1.9}, "LAK": {"100 T nm": 0.12, "1000 T nm": 2.3}, "HSE06": {"100 T nm": 0.12, "1000 T nm": 2.4}, "r²SCAN with spin–orbit coupling": {"100 T nm": 0.096, "1000 T nm": 1.9}}, "in_r²SCAN_at_100_T_nm": {"field along x": {"current along x": 0.15, "current along y": 0.88, "current along z": 0.17}, "field along y": {"current along x": 0.89, "current along y": 0.15, "current along z": 0.17}, "field along z": {"current along x": 2.0, "current along y": 1.9, "current along z": 0.009}}}, "Fermi_surface": {"r²SCAN": {"rho_lambda_1e-16_ohm_m2": {"along a": 76.0, "along c": 25.6, "mean": 45.9}, "mean_speed_1e5_m_s": 4.14, "ballistic_conductance_1e15_S_m2": {"(0001)": 0.222, "(10-10)": 0.105, "(11-20)": 0.105, "(10-11)": 0.209}}, "PBEsol": {"rho_lambda_1e-16_ohm_m2": {"along a": 69.1, "along c": 25.1, "mean": 43.7}, "mean_speed_1e5_m_s": 3.9, "ballistic_conductance_1e15_S_m2": {"(0001)": 0.228, "(10-10)": 0.114, "(11-20)": 0.115, "(10-11)": 0.217}}, "LAK": {"rho_lambda_1e-16_ohm_m2": {"along a": 79.1, "along c": 26.0, "mean": 47.1}, "mean_speed_1e5_m_s": 4.12, "ballistic_conductance_1e15_S_m2": {"(0001)": 0.219, "(10-10)": 0.103, "(11-20)": 0.103, "(10-11)": 0.205}}, "HSE06": {"rho_lambda_1e-16_ohm_m2": {"along a": 72.0, "along c": 25.5, "mean": 44.8}, "mean_speed_1e5_m_s": 4.73, "ballistic_conductance_1e15_S_m2": {"(0001)": 0.226, "(10-10)": 0.111, "(11-20)": 0.111, "(10-11)": 0.212}}, "r²SCAN with spin–orbit coupling": {"rho_lambda_1e-16_ohm_m2": {"along a": 75.4, "along c": 25.6, "mean": 45.7}, "mean_speed_1e5_m_s": 4.11, "ballistic_conductance_1e15_S_m2": {"(0001)": 0.223, "(10-10)": 0.106, "(11-20)": 0.106, "(10-11)": 0.21}}}, "at_0_K": {"Hall_coefficient_1e-10_m3_C": {"r²SCAN": {"equal_mean_free_paths": {"field along a": 6.04, "field along c": -45.4, "mean": -11.1}, "equal_relaxation_times": {"field along a": 6.84, "field along c": -26.3, "mean": -4.22}}, "PBEsol": {"equal_mean_free_paths": {"field along a": 5.55, "field along c": -38.0, "mean": -8.97}, "equal_relaxation_times": {"field along a": 5.53, "field along c": -27.5, "mean": -5.47}}, "LAK": {"equal_mean_free_paths": {"field along a": 6.34, "field along c": -47.3, "mean": -11.6}, "equal_relaxation_times": {"field along a": 7.55, "field along c": -28.2, "mean": -4.37}}, "HSE06": {"equal_mean_free_paths": {"field along a": 5.35, "field along c": -37.6, "mean": -8.97}, "equal_relaxation_times": {"field along a": 5.93, "field along c": -20.0, "mean": -2.73}}, "r²SCAN with spin–orbit coupling": {"equal_mean_free_paths": {"field along a": 5.94, "field along c": -44.4, "mean": -10.9}, "equal_relaxation_times": {"field along a": 6.92, "field along c": -25.5, "mean": -3.91}}}, "largest_change_of_a_component_with_finer_meshes_and_sheets_in_r²SCAN": {"equal_mean_free_paths": {"1e-10_m3_C": 0.083, "percent_of_the_largest_component": 0.2}, "equal_relaxation_times": {"1e-10_m3_C": 0.021, "percent_of_the_largest_component": 0.1}}}, "copper_calculated_likewise": {"Hall_coefficient_at_295_K_1e-10_m3_C": {"with_the_phonons'_scattering": {"r²SCAN": -0.399, "PBEsol": -0.389, "RPBE": -0.477}, "equal_mean_free_paths": {"r²SCAN": -0.357, "PBEsol": -0.358, "LAK": -0.35, "HSE06": -0.375}, "equal_relaxation_times": {"r²SCAN": -0.452, "PBEsol": -0.453, "LAK": -0.444, "HSE06": -0.472}}, "transverse_magnetoresistance_at_100_T_nm_percent": {"r²SCAN": 0.027, "PBEsol": 0.027, "LAK": 0.027, "HSE06": 0.028}}, "structure_in_r²SCAN": {"conventional_cell": {"lengths_A": [7.6986, 7.6986, 4.2158], "angles_deg": [90.0, 90.0, 120.0]}, "primitive_vectors_A": [[7.6986, 0.0, 0.0], [-3.8493, 6.6672, 0.0], [0.0, 0.0, 4.2158]], "fractional_sites": [["La", 0.4154, 0.0, 0.0], ["La", 0.0, 0.4154, 0.0], ["La", 0.5846, 0.5846, 0.0], ["Pd", 0.0, 0.0, 0.0], ["Pd", 0.3333, 0.6667, 0.5], ["Pd", 0.6667, 0.3333, 0.5], ["Sn", 0.7537, 0.0, 0.5], ["Sn", 0.0, 0.7537, 0.5], ["Sn", 0.2463, 0.2463, 0.5]]}, "notes_on_the_results": {"doubts": ["In r²SCAN its ρλ differs 3-fold between directions, so a polycrystal's Hall coefficient can lie far from this mean."]}, "run_times": ["r²SCAN relaxation of the crystal, with a search for lower electronic states, in our DFT code (9 atoms): 196 s on 32 vCPUs (Intel Xeon).", "r²SCAN Fermi sheets at 295 K, with their orbits in a magnetic field, in our DFT code (9 atoms): 97 s on 16 vCPUs (AMD EPYC).", "r²SCAN Fermi sheets at 0 K, with their orbits in a magnetic field, in our DFT code, 2 runs (9 atoms): 39 to 59 s each on 16 vCPUs (AMD EPYC, Intel Xeon).", "PBEsol Fermi sheets at 295 K, with their orbits in a magnetic field, in our DFT code (9 atoms): 51 s on 16 vCPUs (AMD EPYC).", "PBEsol Fermi sheets at 0 K, with their orbits in a magnetic field, in our DFT code (9 atoms): 61 s on 16 vCPUs (Intel Xeon).", "LAK Fermi sheets at 295 K, with their orbits in a magnetic field, in our DFT code (9 atoms): 57 s on 16 vCPUs (AMD EPYC).", "LAK Fermi sheets at 0 K, with their orbits in a magnetic field, in our DFT code (9 atoms): 81 s on 16 vCPUs (Intel Xeon).", "HSE06 Fermi sheets at 295 K, with their orbits in a magnetic field, in our DFT code (9 atoms): 150 s on 16 vCPUs (AMD EPYC).", "HSE06 Fermi sheets at 0 K, with their orbits in a magnetic field, in our DFT code (9 atoms): 105 s on 16 vCPUs (AMD EPYC).", "r²SCAN with spin–orbit coupling Fermi sheets at 295 K, with their orbits in a magnetic field, in our DFT code (9 atoms): 93 s on 16 vCPUs (AMD EPYC).", "r²SCAN with spin–orbit coupling Fermi sheets at 0 K, with their orbits in a magnetic field, in our DFT code (9 atoms): 96 s on 16 vCPUs (Intel Xeon)."]}